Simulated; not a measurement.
{"formula": "MgZr2TiC", "space_group": "P4/mmm", "property": "magnetic ground state among collinear orders", "method": {"name": "r²SCAN", "program": "dft", "known_error": "On metals with no moment on V to Ni or in an f shell in our tests, it told rightly whether a magnet has a net moment or is an antiferromagnet in 4 of 7, gave moments to 7 of 18 that have no magnetic order, and made weak magnets' moments several times too large. Its competing phases and elements may have used any of our builds. Put on one zero, their energies agreed within 0.13 meV per atom in nine of ten, but about one magnetic run in fifty ended in another state."}, "notes": ["The moments are spins alone, and a site's is that within a sphere whose radius is about 0.4 of its atom's shortest bond."], "caution": "Some of these results are doubtful; see the notes after them.", "structure": {"cell": {"a": 4.593, "c": 4.27}, "sites": [["Mg", "1a", 0, 0, 0], ["Zr", "2e", 0, 0.5, 0.5], ["Ti", "1c", 0.5, 0.5, 0], ["C", "1d", 0.5, 0.5, 0.5]], "relaxed_in": "r²SCAN", "starting_structure": "a calculated one from the Alexandria database"}, "values": {"magnetic_order": "antiferromagnetic", "kind_of_order_is_decided_in_this_method": true, "net_moment_μB_per_formula_unit": 0.0, "site_moments_μB": {"Ti": [0.34, -0.34]}, "list_of_orders": [{"order": "the ground state's order (spins opposed in all of the Ti–Ti pairs at 4.27 Å)", "energy_meV_per_magnetic_atom": -13.9}, {"order": "no moments", "energy_meV_per_magnetic_atom": 0}]}, "ground_state": {"method": "r²SCAN", "program": "dft", "energy_above_hull_meV_per_atom": 68}, "notes_on_the_results": {"notes": ["By their coarse meshes of k-points, the list's energies can be several meV off.", "Spins are opposed in all of the Ti–Ti pairs at 4.27 Å and in all at 4.59 Å. The spins form alternating (111) layers, 2.6 Å apart. Only some starts reach its moments, and DFT often gives such a metal moments that the real one lacks, so this one's may not be real.", "This is the lowest state found from eight collinear starts. The list's distances and energies, per Ti, are from rougher runs with fewer k-points, on the structure relaxed from parallel spins. With the full k-points, and relaxed only where that promised a gain, this state lies 11.3 meV per Ti below the state without moments. Relaxing this order promised next to no gain, so its structure is the one to which the parallel start relaxed."]}}